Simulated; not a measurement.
{"material": "amorphous SiO₂/largely crystalline HfO₂ with an oxide layer of 75% In and 25% Sr", "family": "dipole layers between amorphous silica and largely crystalline hafnia", "design": {"dopant": "In", "codopant": "Sr", "share": 25}, "added_cations_1e14_per_cm2": {"In": 5.44, "Sr": 1.81}, "method": "Learned potentials made this structure. NEP89 quenched the two films, and PET-MAD relaxed them, and then, with every mass set to 25 u, melted the middle of the stack at 5000 K, held it at 3200 K for 4.5 ps, cooled it to 1400 K in 9 ps and then to 100 K, and relaxed it. r²SCAN at 500 eV (PAW, Γ point, dipole correction) then relaxed it for up to 12 steps, towards 0.12 eV/Å. Atoms tagged 0 stayed where the potentials put them, and those tagged 2 moved as one body. The undoped stacks' and crystalline oxides' values were calculated beforehand in the DFT code, with the same PAW files. A threshold shift is the vacuum step of a blank, which is the same stack with a layer of HfO₂, less this stack's.", "check_against_measurements": "This method missed its check: for six elements, differences between mean shifts were 0.32 V off, where 0.25 was allowed and predicting no change gives 0.44. That supports a large change's direction, and not its size. The other quantities are unchecked. No measured shift was compared for In. Measured with Sr alone, in other stacks: the most negative of five caps of unknown dose (Kirsch et al., Applied Physics Letters, 2008), whose shifts were 0.25 to 0.6 V in size (Sivasubramani et al., VLSI Symposium 2007).", "limits": "There is no silicon channel, gate metal or fixed charge, and the layer was put at the interface by hand. The potentials have no explicit long-range electrostatics. PET-MAD's energies favour large dipoles more than r²SCAN's do, so it probably exaggerates differences between layers. The slab's free faces can set its gap. The melt's height is fixed by an assumed volume for each oxide, which the added thickness mostly repeats.", "note": "This is one small glass. Its step scatters from glass to glass by 0.6 to 1.2 V, depending on the layer, so only the mean of many is a prediction. A state's shares are as the DFT code divides it among the atoms, and another division would give other shares.", "zero_of_the_shifts": "The blank only adds HfO₂ to HfO₂, which should shift nothing, yet its vacuum step lies 0.26 ± 0.05 V from that of the stack with no layer, for an unknown cause. So the zero of these shifts is unsure by about that much, and those from the blank were mostly more negative than the measured ones.", "threshold_shift_of_all_cells_V": {"mean": -0.549, "standard_error": 0.076, "cells": 127, "mean_from_the_stack_with_no_layer": -0.278}, "r2SCAN": {"vacuum_step_hafnia_less_silica_eV": 0.142, "slab_gap_eV": 3.091, "highest_filled_state_shares": {"O": 0.95, "Si": 0.0, "Hf": 0.01, "Sr": 0.02, "In": 0.02}, "lowest_empty_state_shares": {"O": 0.56, "Si": 0.07, "Hf": 0.05, "Sr": 0.01, "In": 0.32}, "threshold_shift_V": -1.108, "largest_force_left_eV_per_angstrom": 0.214, "dopants": {"In": {"effective_coordination_number": 4.88, "oxygen_bond_angstrom": 2.143, "share_of_its_oxygens_on_Si": 0.57, "share_of_its_oxygens_on_Hf": 0.52}, "Sr": {"effective_coordination_number": 4.56, "oxygen_bond_angstrom": 2.466, "share_of_its_oxygens_on_Si": 0.89, "share_of_its_oxygens_on_Hf": 0.11}}, "Si_O_Si_bridges": 39, "oxygens_on_one_Si": 18, "O_O_bonds": 0}, "HSE06_on_that_structure": {"vacuum_step_hafnia_less_silica_eV": 0.079, "slab_gap_eV": 4.219}, "structure_from_the_learned_potentials": {"cell_angstrom": [10.5, 10.5, 29.0], "elements": "O Si Si Si O O O Si O O O O O O O Si O O Si Si O O Si O O Si O O Si O Si O Si O Si O O O Si O O O O O Si Si O O O Si O O O O Si O O Si O O O O O Si O Si O Si Si Si O O O O Hf O O O Hf Hf O Hf O Hf Hf O O Hf O O O O Hf O O O O Hf Hf O O O Hf O O Hf O O O O Hf O Hf Hf O O Hf Hf Hf O O O O O O O O O Hf O O Hf Hf Hf Hf O O O O Hf O O O O O Sr O O O O O In In O In O In O O Sr O In In", "tags": "0001010110010101001110110111000101111000000100001001010101111010110001011212121111122222121211121222222211212221121212112122121111212212112221111111111111111111111", "positions_angstrom": [[7.743, 0.365, 5.558], [9.655, 6.299, 8.177], [7.18, 1.645, 6.433], [8.448, 6.409, 11.175], [1.966, 5.513, 5.76], [2.912, 3.76, 9.818], [10.245, 7.582, 7.392], [2.003, 9.548, 10.343], [1.391, 0.515, 10.888], [6.762, 8.245, 5.364], [7.498, 1.3, 8.011], [9.38, 0.788, 9.7], [8.402, 5.485, 7.526], [3.396, 9.328, 11.088], [0.429, 5.288, 8.098], [8.295, 0.574, 10.924], [3.124, 0.401, 6.784], [3.268, 7.054, 7.522], [9.937, 8.823, 11.75], [3.751, 3.339, 11.21], [5.78, 0.293, 13.701], [9.973, 4.476, 5.807], [5.359, 5.985, 11.049], [4.378, 1.862, 11.065], [5.882, 6.712, 7.351], [8.758, 4.807, 14.021], [5.059, 7.022, 12.25], [7.161, 10.12, 10.148], [1.796, 0.036, 7.654], [5.55, 1.588, 6.234], [4.544, 6.226, 8.109], [8.602, 7.973, 11.392], [3.195, 3.532, 8.201], [9.307, 6.176, 9.783], [5.347, 1.063, 15.107], [7.643, 1.894, 11.428], [9.38, 3.323, 13.931], [1.057, 1.199, 8.549], [6.973, 10.341, 8.56], [4.412, 6.795, 5.224], [4.245, 4.676, 7.727], [9.366, 8.758, 5.372], [4.045, 2.17, 8.31], [2.931, 3.451, 12.602], [7.913, 9.271, 5.953], [8.308, 4.665, 6.129], [7.144, 5.593, 5.325], [2.264, 9.379, 8.7], [8.848, 5.501, 12.47], [2.872, 6.86, 5.945], [5.365, 10.351, 8.202], [4.674, 6.513, 9.682], [7.734, 9.245, 7.601], [0.674, 8.619, 10.709], [6.051, 6.814, 5.739], [0.119, 2.846, 10.598], [7.751, 3.126, 6.103], [4.509, 7.326, 13.766], [9.28, 10.3, 11.974], [3.892, 0.498, 15.489], [7.31, 4.916, 14.725], [1.903, 3.441, 7.189], [6.972, 5.916, 10.749], [0.908, 4.65, 6.666], [1.012, 10.473, 14.32], [10.346, 9.342, 14.48], [0.64, 10.018, 6.683], [0.274, 8.526, 6.192], [4.538, 0.976, 7.352], [0.368, 1.431, 9.953], [1.712, 7.989, 5.554], [3.511, 8.605, 13.823], [1.0, 3.015, 17.649], [2.232, 5.819, 21.955], [1.411, 1.155, 18.432], [10.205, 2.324, 21.748], [3.422, 9.272, 19.314], [2.233, 9.32, 21.958], [4.958, 2.422, 19.628], [9.693, 9.481, 19.593], [5.307, 2.702, 15.15], [10.287, 6.101, 19.649], [10.478, 8.423, 18.107], [3.698, 9.318, 23.355], [6.363, 0.576, 22.253], [7.478, 2.327, 21.956], [4.95, 5.825, 21.771], [6.363, 7.573, 22.253], [0.961, 4.478, 19.983], [4.993, 0.572, 23.728], [1.04, 6.083, 17.785], [7.809, 4.076, 23.772], [5.31, 9.279, 19.482], [5.954, 0.629, 20.013], [1.102, 7.551, 20.143], [7.475, 9.325, 21.958], [5.699, 8.336, 17.688], [3.698, 2.318, 23.355], [8.955, 2.324, 23.336], [10.248, 7.574, 23.702], [7.807, 0.576, 23.771], [10.204, 5.823, 21.748], [3.697, 5.819, 23.353], [4.95, 9.324, 21.772], [3.453, 6.49, 18.726], [2.544, 9.557, 15.401], [2.55, 7.568, 23.771], [5.742, 7.664, 14.809], [2.55, 4.069, 23.771], [4.994, 7.57, 23.728], [1.119, 0.569, 22.236], [3.721, 4.12, 19.699], [7.495, 7.395, 18.352], [1.118, 4.069, 22.233], [3.253, 1.785, 18.818], [2.55, 0.568, 23.776], [2.279, 4.477, 18.324], [8.955, 5.823, 23.335], [10.043, 6.896, 16.56], [8.958, 5.88, 18.08], [10.249, 4.07, 23.704], [9.631, 0.759, 18.365], [10.246, 0.573, 23.703], [4.994, 4.072, 23.729], [6.084, 7.461, 20.089], [4.951, 2.326, 21.772], [1.836, 10.131, 17.28], [3.017, 7.959, 16.54], [2.115, 8.16, 18.369], [0.566, 8.331, 15.545], [2.233, 2.317, 21.957], [5.032, 5.644, 19.69], [1.118, 7.57, 22.233], [8.954, 9.323, 23.336], [7.746, 1.073, 17.739], [7.477, 5.824, 21.956], [6.153, 5.661, 17.794], [8.484, 2.673, 16.691], [7.808, 7.573, 23.77], [6.363, 4.074, 22.254], [10.204, 9.323, 21.748], [6.266, 2.444, 18.041], [0.895, 0.221, 20.09], [1.588, 3.038, 14.943], [8.206, 7.741, 16.471], [8.374, 3.5, 10.0], [6.198, 4.063, 20.168], [10.385, 8.338, 13.195], [9.84, 5.493, 15.125], [8.908, 9.925, 14.837], [6.535, 0.441, 16.136], [7.107, 9.076, 15.273], [10.327, 3.295, 15.9], [8.789, 7.602, 19.968], [3.403, 3.918, 14.693], [3.612, 4.6, 16.739], [6.711, 3.888, 16.448], [4.969, 4.455, 11.31], [7.729, 9.595, 18.693], [0.758, 2.149, 12.924], [3.948, 5.973, 14.469], [4.588, 0.135, 12.045], [4.562, 6.598, 16.606]]}, "structure_after_r2SCAN": {"cell_angstrom": [10.5, 10.5, 29.0], "elements": "O Si Si Si O O O Si O O O O O O O Si O O Si Si O O Si O O Si O O Si O Si O Si O Si O O O Si O O O O O Si Si O O O Si O O O O Si O O Si O O O O O Si O Si O Si Si Si O O O O Hf O O O Hf Hf O Hf O Hf Hf O O Hf O O O O Hf O O O O Hf Hf O O O Hf O O Hf O O O O Hf O Hf Hf O O Hf Hf Hf O O O O O O O O O Hf O O Hf Hf Hf Hf O O O O Hf O O O O O Sr O O O O O In In O In O In O O Sr O In In", "tags": "0001010110010101001110110111000101111000000100001001010101111010110001011212121111122222121211121222222211212221121212112122121111212212112221111111111111111111111", "positions_angstrom": [[7.743, 0.365, 5.558], [9.655, 6.299, 8.177], [7.18, 1.645, 6.433], [8.489, 6.456, 11.131], [1.966, 5.513, 5.76], [2.93, 3.759, 9.812], [10.245, 7.582, 7.392], [1.953, 9.538, 10.343], [1.359, 0.508, 10.884], [6.762, 8.245, 5.364], [7.498, 1.3, 8.011], [9.366, 0.84, 9.714], [8.402, 5.485, 7.526], [3.329, 9.285, 11.082], [0.429, 5.288, 8.098], [8.252, 0.634, 10.922], [3.124, 0.401, 6.784], [3.268, 7.054, 7.522], [9.86, 8.883, 11.753], [3.789, 3.364, 11.203], [6.034, 0.372, 13.522], [9.973, 4.476, 5.807], [5.454, 5.901, 10.973], [4.106, 1.792, 11.3], [5.882, 6.712, 7.351], [8.979, 4.847, 13.894], [5.204, 6.928, 12.176], [7.172, 10.135, 10.135], [1.796, 0.036, 7.654], [5.55, 1.588, 6.234], [4.544, 6.226, 8.109], [8.534, 8.014, 11.393], [3.195, 3.532, 8.201], [9.365, 6.266, 9.761], [5.587, 1.139, 14.902], [7.582, 1.963, 11.368], [9.58, 3.352, 13.787], [1.057, 1.199, 8.549], [6.973, 10.341, 8.56], [4.412, 6.795, 5.224], [4.245, 4.676, 7.727], [9.366, 8.758, 5.372], [4.045, 2.17, 8.31], [3.035, 3.815, 12.557], [7.913, 9.271, 5.953], [8.308, 4.665, 6.129], [7.144, 5.593, 5.325], [2.264, 9.379, 8.7], [8.996, 5.516, 12.345], [2.872, 6.86, 5.945], [5.365, 10.351, 8.202], [4.701, 6.494, 9.672], [7.734, 9.245, 7.601], [0.583, 8.654, 10.693], [6.051, 6.814, 5.739], [0.17, 2.872, 10.583], [7.751, 3.126, 6.103], [4.756, 7.383, 13.676], [9.204, 10.35, 11.981], [4.056, 0.649, 15.133], [7.543, 4.97, 14.597], [1.903, 3.441, 7.189], [7.061, 5.876, 10.654], [0.908, 4.65, 6.666], [1.166, 10.552, 14.133], [10.486, 9.462, 14.454], [0.64, 10.018, 6.683], [0.274, 8.526, 6.192], [4.538, 0.976, 7.352], [0.366, 1.439, 9.956], [1.712, 7.989, 5.554], [3.851, 8.753, 13.652], [0.998, 3.076, 17.542], [2.699, 5.829, 21.705], [1.522, 1.247, 18.229], [10.672, 2.334, 21.498], [3.998, 9.685, 18.942], [2.7, 9.33, 21.708], [5.2, 2.523, 19.414], [10.04, 9.455, 19.399], [5.535, 2.781, 14.936], [10.801, 6.098, 19.403], [10.93, 8.432, 17.943], [4.165, 9.328, 23.105], [6.83, 0.585, 22.004], [7.945, 2.336, 21.706], [5.417, 5.834, 21.521], [6.83, 7.583, 22.004], [1.413, 4.445, 19.789], [5.46, 0.582, 23.478], [1.491, 5.988, 17.562], [8.276, 4.085, 23.522], [5.86, 9.326, 19.201], [6.486, 0.743, 19.62], [1.626, 7.542, 19.915], [7.942, 9.335, 21.709], [6.175, 8.376, 17.337], [4.165, 2.328, 23.106], [9.422, 2.333, 23.086], [10.714, 7.584, 23.453], [8.274, 0.586, 23.521], [10.671, 5.832, 21.498], [4.164, 5.828, 23.103], [5.417, 9.334, 21.522], [4.012, 6.868, 18.582], [2.735, 9.671, 15.232], [3.017, 7.578, 23.522], [6.032, 7.691, 14.647], [3.017, 4.078, 23.521], [5.461, 7.58, 23.479], [1.586, 0.578, 21.986], [4.076, 4.267, 19.516], [7.961, 7.278, 18.144], [1.585, 4.078, 21.984], [3.314, 2.198, 18.497], [3.017, 0.578, 23.526], [2.599, 4.238, 18.092], [9.422, 5.832, 23.086], [10.541, 6.886, 16.372], [9.431, 5.836, 17.885], [10.716, 4.08, 23.454], [9.853, 0.819, 18.321], [10.713, 0.583, 23.454], [5.461, 4.082, 23.48], [6.562, 7.489, 19.838], [5.418, 2.335, 21.523], [2.096, 10.317, 17.053], [3.31, 8.137, 16.399], [2.618, 8.429, 18.299], [0.883, 8.424, 15.364], [2.7, 2.327, 21.708], [5.418, 5.717, 19.463], [1.585, 7.579, 21.984], [9.421, 9.333, 23.086], [7.915, 1.146, 17.694], [7.944, 5.834, 21.707], [6.549, 5.712, 17.622], [8.635, 2.687, 16.595], [8.275, 7.583, 23.52], [6.83, 4.084, 22.004], [10.67, 9.333, 21.498], [6.362, 2.539, 17.795], [1.347, 0.12, 19.819], [1.827, 3.16, 14.958], [8.668, 7.671, 16.301], [8.432, 3.578, 10.075], [6.546, 4.051, 19.925], [10.302, 8.42, 13.204], [10.113, 5.524, 14.935], [9.122, 10.057, 15.028], [6.66, 0.524, 16.062], [7.325, 9.062, 15.461], [10.458, 3.346, 15.772], [9.256, 7.563, 19.76], [3.642, 4.03, 14.616], [4.06, 4.669, 16.654], [6.872, 3.93, 16.262], [5.136, 4.332, 11.125], [8.071, 9.523, 18.474], [1.08, 2.278, 12.854], [4.062, 6.13, 14.427], [4.486, -0.001, 12.22], [4.854, 6.723, 16.485]]}, "run_times": ["melt and quench of 2 cells with the learned potential PET-MAD, 64 runs (163 atoms): 2,027 to 4,912 s each on 4 vCPUs (AMD EPYC, Intel Xeon).", "r²SCAN relaxation, 127 runs (163 atoms): 136 to 1,043 s each on 16 vCPUs (AMD EPYC, Intel Xeon).", "HSE06 single point, 4 runs (163 atoms): 420 to 833 s each on 16 vCPUs (AMD EPYC, Intel Xeon)."]}